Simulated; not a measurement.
{"formula": "BaSc(AsO4)2", "space_group": "C2/m", "property": "band gap", "method": {"name": "HSE06, without phonons or spin–orbit coupling", "program": "dft", "known_error": "In our tests HSE06 and r²SCAN disagreed on which magnets are half-metals, as on Co₂MnSi and Co₂FeSi, and we have no test of one spin's gap against measurement."}, "notes": ["HSE06 exaggerates a metal's splitting of the spins, and can make a half-metal of one that really has no such gap, or no moments.", "The calculation keeps the crystal's symmetry, so it could miss a gap that needs orbitals or charges to order, or atoms to pair.", "The remaining notes are on the crystal's structure and ground state.", "r²SCAN can give a metal moments that are too large, or that the real one lacks, and can choose the wrong order."], "caution": "The crystal's structure or ground state is in some doubt; see the notes after the results.", "structure": {"cell": {"a": 8.452, "b": 5.559, "c": 7.955, "beta": 93.81}, "sites": [["Ba", "2a", 0, 0, 0], ["Sc", "2c", 0, 0, 0.5], ["As", "4i", 0.3795, 0, 0.713], ["O", "4i", 0.247, 0, 0.5413], ["O", "4i", 0.3067, 0, 0.9028], ["O", "8j", 0.0096, 0.2498, 0.3043]], "relaxed_in": "r²SCAN", "starting_structure": "a calculated one from the Alexandria database"}, "values": {"band_gap_eV": 0.0, "gap_of_one_spin_eV": 6.07, "sizes_of_the_largest_moments_within_atomic_spheres_μB": {"O": 0.37}}, "ground_state": {"method": "r²SCAN", "program": "dft", "energy_above_hull_meV_per_atom": 117, "band_gap_eV": 0.0, "magnetic_order": "ferromagnetic", "kind_of_order_is_decided_in_this_method": false}, "notes_on_the_results": {"notes": ["The bands touch, cross or nearly do, so any gap is under 0.05 eV.", "The band edges aren't followed once the gap has closed, so how far the bands overlap or have crossed is unknown.", "It is a half-metal in HSE06: the majority spin has a gap of 6.07 eV, with the Fermi level about 0.3 eV above the gap's lower edge.", "In r²SCAN it is a half-metal too.", "The remaining notes are on the crystal's structure and ground state.", "The magnetic order is undecided, since the lowest states are too close to rank with confidence.", "The ground state's Fermi level lies about 0.5 eV below a gap of about 4.4 eV, with 1 hole between them for every 12 atoms. The crystal's carriers and moments are those of holes in its anions' p bands. A functional without exact exchange spreads such holes too far, and so can a hybrid on the same symmetric structure. A real crystal would probably trap them, on single anions or in bonds between two, and not be a magnetic metal."]}, "run_times": {"this_property": ["HSE06 single point with band energies (12 atoms, 108 k-points, bands at 6 k-points, spin-polarised): 60 s on 16 vCPUs (AMD EPYC)."]}}